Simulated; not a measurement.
{"material": "amorphous Ti₀.₆Zr₀.₄O₂ on 4H-SiC", "family": "amorphous insulators on GaN and silicon carbide", "design": {"channel": "4H-SiC", "host": "Ti", "guest": "Zr", "share": 0.4, "nitrogen": 0}, "what": "one cell of amorphous Ti₀.₆Zr₀.₄O₂", "formula": "Ti21Zr14O70", "method": "Quenched from the melt with the learned potential PET-MAD, which also gave the vibrations, and relaxed with its cell in r²SCAN (our DFT code). The gap with vibrations is from one snapshot, so its difference from the gap at rest is noisy. A gap is at Γ. It passes over one filled level for every 20 anions, and up to as many empty ones that are spread over fewer than ten atoms. The optical permittivity is from r²SCAN in VASP.", "check_against_measurements": {"summary": "Barriers for holes were compared with 18 photoemission values from three groups, mostly of simple oxides on GaN. A change of insulator within one group's values was 0.63 eV off, against 1.03 eV for predicting no change, but among the metal oxides alone it was hardly better than predicting no change. Barriers for electrons failed the same check (1.6 eV off, no better than no change), and oxynitrides, the interface's own dipole and the other properties are unchecked.", "properties": {"barrier for holes": {"bar": "missed, with an error in a change of 0.63 eV, where 0.5 was allowed and predicting no change gives 1.03", "least_change_taken_as_resolved": "0.65 eV"}}, "failed": {"barrier for electrons": "an error in a change of 1.63 eV, against a bar of 0.50 and 1.60 for predicting no change"}}, "known_limit": "Against 12 measured cases on GaN and SiC, ten of this method's conduction edges were within about 0.8 eV, as often high as low. MgO's was about 3 eV too low, and that of an oxide of Al and Ti 1.5 eV too high. So a change in the barrier for electrons between insulators was no better than predicting none.", "caveats": ["By our own rule, a cell is partly crystallised if its cations' strongest Bragg peak is over half a perfect crystal's. Glassy ones have 0.15 to 0.4 of it, and some lie between.", "The hybrid's gaps of these glasses can miss those of real films by about 2 eV either way. Silica's is 9.9 eV against a measured 8.9 (Afanas'ev and Stesmans, 2000), and MgO's barriers on GaN are 2.3 eV for holes and 0.1 for electrons, against a measured 1.2 and 2.8 (Supardan and colleagues, 2019)."], "quench_ps": 14.4, "partly_crystallised": false, "density_g_cm3": 4.09, "optical_permittivity_zz": 4.686, "gap_ev": {"r2scan": 3.517, "hse06": 4.595, "dielectric_dependent_pbe0": 5.008, "dielectric_dependent_pbe0_with_vibrations": 4.848}, "cations": {"Ti": {"anions_around": 5.333, "median_bond_angstrom": 1.922}, "Zr": {"anions_around": 6.429, "median_bond_angstrom": 2.117}}, "largest_force_left_ev_angstrom": 0.064, "structure_from_learned_potential": {"lattice_angstrom": [[11.156, 0.0, 0.0], [0.0, 11.156, 0.0], [0.0, 0.0, 11.156]], "sites_fractional": [["O", 0.4668, 0.7216, 0.3183], ["O", 0.1506, 0.326, 0.6047], ["O", 0.7179, 0.7484, 0.6432], ["O", 0.2563, 0.1902, 0.4568], ["O", 0.9814, 0.7199, 0.9101], ["O", 0.3754, 0.1849, 0.7884], ["O", 0.5426, 0.8869, 0.1832], ["Zr", 0.2687, 0.0814, 0.9377], ["Zr", 0.5607, 0.6813, 0.1515], ["O", 0.4947, 0.9321, 0.7562], ["Ti", 0.8136, 0.7806, 0.358], ["O", 0.2381, 0.816, 0.6711], ["O", 0.1802, 0.3637, 0.8426], ["Zr", 0.1337, 0.7181, 0.7901], ["Zr", 0.2484, 0.1546, 0.6333], ["O", 0.7322, 0.7474, 0.1922], ["Ti", 0.3933, 0.8612, 0.6237], ["O", 0.1032, 0.9433, 0.3437], ["O", 0.899, 0.8448, 0.4885], ["O", 0.7916, 0.8706, 0.0192], ["Ti", 0.2034, 0.2765, 0.1247], ["Ti", 0.9919, 0.1141, 0.7334], ["Ti", 0.608, 0.4738, 0.879], ["O", 0.2234, 0.6444, 0.9182], ["O", 0.539, 0.7929, 0.9782], ["O", 0.4289, 0.4691, 0.9028], ["Ti", 0.8501, 0.8608, 0.647], ["O", 0.9419, 0.7046, 0.2861], ["O", 0.714, 0.0708, 0.0846], ["O", 0.7044, 0.2161, 0.6597], ["Ti", 0.3978, 0.5764, 0.3592], ["O", 0.4836, 0.5141, 0.239], ["O", 0.7804, 0.4075, 0.5201], ["O", 0.6364, 0.0965, 0.8669], ["Zr", 0.9371, 0.7545, 0.0942], ["O", 0.3308, 0.2543, 0.0001], ["Ti", 0.1239, 0.9418, 0.185], ["O", 0.2685, 0.8987, 0.9516], ["O", 0.2637, 0.283, 0.2712], ["Ti", 0.3953, 0.8692, 0.0524], ["O", 0.5132, 0.8427, 0.4967], ["O", 0.7075, 0.6795, 0.4216], ["O", 0.1031, 0.0459, 0.5999], ["Zr", 0.1136, 0.874, 0.5105], ["Ti", 0.5913, 0.7065, 0.5364], ["Ti", 0.1921, 0.349, 0.4476], ["Ti", 0.0806, 0.6058, 0.3427], ["O", 0.8741, 0.033, 0.6316], ["O", 0.6319, 0.0249, 0.5642], ["O", 0.5709, 0.3431, 0.4016], ["Zr", 0.6028, 0.7902, 0.8075], ["O", 0.3414, 0.4207, 0.4446], ["Ti", 0.05, 0.4147, 0.7536], ["Zr", 0.2199, 0.6192, 0.0902], ["O", 0.5715, 0.3161, 0.9672], ["O", 0.5886, 0.5342, 0.0453], ["O", 0.1801, 0.0968, 0.0953], ["O", 0.1047, 0.5637, 0.7149], ["O", 0.8911, 0.4945, 0.7027], ["O", 0.3735, 0.0284, 0.6131], ["O", 0.3139, 0.9071, 0.2031], ["O", 0.8067, 0.4003, 0.2361], ["Zr", 0.4544, 0.4061, 0.0888], ["Ti", 0.7045, 0.9187, 0.1688], ["O", 0.6046, 0.4339, 0.6967], ["O", 0.9965, 0.8216, 0.6935], ["O", 0.2974, 0.8692, 0.4577], ["O", 0.9806, 0.4485, 0.9132], ["O", 0.123, 0.7774, 0.1286], ["O", 0.4573, 0.0528, 0.3528], ["Ti", 0.3371, 0.3506, 0.8377], ["Zr", 0.8637, 0.5817, 0.865], ["O", 0.3816, 0.7019, 0.1004], ["O", 0.9167, 0.0683, 0.8725], ["O", 0.2732, 0.4439, 0.0995], ["O", 0.1476, 0.1188, 0.8034], ["O", 0.4364, 0.0332, 0.0096], ["O", 0.3672, 0.413, 0.6862], ["Zr", 0.5637, 0.1548, 0.036], ["O", 0.0728, 0.4499, 0.3913], ["O", 0.4975, 0.2505, 0.185], ["Ti", 0.7726, 0.3766, 0.6823], ["O", 0.7761, 0.1915, 0.3995], ["Zr", 0.5363, 0.105, 0.6995], ["O", 0.0509, 0.5593, 0.158], ["O", 0.9437, 0.2685, 0.7142], ["O", 0.7536, 0.9003, 0.7954], ["O", 0.4968, 0.5676, 0.5031], ["O", 0.7597, 0.9355, 0.3168], ["Ti", 0.4127, 0.8959, 0.34], ["Ti", 0.7343, 0.3467, 0.3761], ["Zr", 0.9283, 0.4394, 0.1085], ["Ti", 0.7769, 0.0081, 0.9222], ["O", 0.9703, 0.9324, 0.1406], ["Ti", 0.4819, 0.4058, 0.5782], ["O", 0.6805, 0.624, 0.8489], ["O", 0.2445, 0.6093, 0.2979], ["O", 0.4851, 0.7213, 0.6848], ["O", 0.0986, 0.6971, 0.4716], ["O", 0.8414, 0.5902, 0.0455], ["Ti", 0.7572, 0.1143, 0.5424], ["O", 0.0481, 0.3061, 0.1213], ["Zr", 0.4262, 0.2245, 0.3665], ["O", 0.755, 0.4068, 0.8622], ["O", 0.4645, 0.2356, 0.568]]}, "structure_after_r2scan": {"lattice_angstrom": [[11.015, -0.002, 0.178], [-0.002, 11.241, 0.081], [0.178, 0.081, 11.158]], "sites_fractional": [["O", 0.4713, 0.7198, 0.3181], ["O", 0.1454, 0.3299, 0.607], ["O", 0.7149, 0.753, 0.6393], ["O", 0.2553, 0.1938, 0.4593], ["O", 0.981, 0.7173, 0.9102], ["O", 0.3785, 0.1831, 0.7933], ["O", 0.5458, 0.8864, 0.1819], ["Zr", 0.2674, 0.0813, 0.9396], ["Zr", 0.5642, 0.6818, 0.1472], ["O", 0.4944, 0.9302, 0.7556], ["Ti", 0.8144, 0.7824, 0.3608], ["O", 0.2371, 0.8191, 0.6711], ["O", 0.1773, 0.3605, 0.8451], ["Zr", 0.135, 0.7185, 0.7918], ["Zr", 0.256, 0.1606, 0.6368], ["O", 0.7397, 0.7501, 0.1936], ["Ti", 0.3943, 0.8639, 0.622], ["O", 0.1016, 0.9434, 0.3453], ["O", 0.9013, 0.8481, 0.4871], ["O", 0.7922, 0.871, 0.0169], ["Ti", 0.201, 0.2742, 0.1291], ["Ti", 0.9946, 0.1133, 0.7311], ["Ti", 0.6048, 0.4739, 0.874], ["O", 0.2303, 0.6508, 0.9175], ["O", 0.543, 0.7944, 0.9781], ["O", 0.4256, 0.4696, 0.9009], ["Ti", 0.8486, 0.863, 0.6456], ["O", 0.9432, 0.7021, 0.2904], ["O", 0.715, 0.0721, 0.0835], ["O", 0.7028, 0.2136, 0.6577], ["Ti", 0.3975, 0.5768, 0.3585], ["O", 0.4848, 0.5145, 0.2374], ["O", 0.7859, 0.405, 0.5183], ["O", 0.6343, 0.096, 0.8676], ["Zr", 0.9327, 0.7483, 0.0955], ["O", 0.3289, 0.2535, 0.0039], ["Ti", 0.1153, 0.9397, 0.1869], ["O", 0.2721, 0.902, 0.9529], ["O", 0.2638, 0.2847, 0.2727], ["Ti", 0.398, 0.8719, 0.054], ["O", 0.5164, 0.8427, 0.4939], ["O", 0.7107, 0.6758, 0.4234], ["O", 0.1096, 0.0479, 0.6021], ["Zr", 0.1137, 0.8763, 0.5141], ["Ti", 0.5882, 0.7045, 0.5357], ["Ti", 0.1896, 0.3514, 0.4468], ["Ti", 0.0796, 0.6093, 0.3481], ["O", 0.8783, 0.0343, 0.629], ["O", 0.6369, 0.0232, 0.5638], ["O", 0.5708, 0.3437, 0.4064], ["Zr", 0.6013, 0.7879, 0.8032], ["O", 0.3402, 0.4203, 0.4442], ["Ti", 0.0538, 0.4126, 0.747], ["Zr", 0.2208, 0.6218, 0.0898], ["O", 0.5692, 0.318, 0.965], ["O", 0.5849, 0.5363, 0.0384], ["O", 0.1733, 0.095, 0.0982], ["O", 0.1077, 0.5641, 0.7206], ["O", 0.8968, 0.4904, 0.6992], ["O", 0.3743, 0.029, 0.6153], ["O", 0.3137, 0.906, 0.2054], ["O", 0.8032, 0.4027, 0.235], ["Zr", 0.4524, 0.4084, 0.0886], ["Ti", 0.7105, 0.9219, 0.1713], ["O", 0.6039, 0.4307, 0.6928], ["O", 0.9962, 0.8214, 0.6912], ["O", 0.299, 0.8723, 0.4583], ["O", 0.9756, 0.4446, 0.9151], ["O", 0.121, 0.7796, 0.1266], ["O", 0.4582, 0.0534, 0.3501], ["Ti", 0.3365, 0.349, 0.8401], ["Zr", 0.865, 0.5788, 0.863], ["O", 0.3836, 0.7045, 0.1035], ["O", 0.9191, 0.0614, 0.8709], ["O", 0.2701, 0.4457, 0.1], ["O", 0.1495, 0.1207, 0.8036], ["O", 0.4346, 0.0368, 0.0161], ["O", 0.3649, 0.4021, 0.6844], ["Zr", 0.564, 0.1571, 0.0365], ["O", 0.07, 0.4522, 0.3928], ["O", 0.4997, 0.2548, 0.1858], ["Ti", 0.778, 0.3722, 0.6812], ["O", 0.7804, 0.1917, 0.3947], ["Zr", 0.5377, 0.103, 0.7006], ["O", 0.0472, 0.564, 0.1526], ["O", 0.9395, 0.2662, 0.7154], ["O", 0.7507, 0.9003, 0.7935], ["O", 0.4941, 0.5656, 0.5034], ["O", 0.7522, 0.9343, 0.3227], ["Ti", 0.4157, 0.8968, 0.336], ["Ti", 0.7371, 0.3459, 0.3772], ["Zr", 0.9293, 0.4409, 0.1049], ["Ti", 0.7746, 0.0051, 0.9207], ["O", 0.9569, 0.9232, 0.1546], ["Ti", 0.4861, 0.4027, 0.5748], ["O", 0.6815, 0.6225, 0.8406], ["O", 0.2446, 0.6098, 0.2956], ["O", 0.481, 0.7214, 0.6835], ["O", 0.1008, 0.6988, 0.4741], ["O", 0.8341, 0.5894, 0.0433], ["Ti", 0.7618, 0.1153, 0.5403], ["O", 0.0453, 0.3066, 0.1288], ["Zr", 0.4266, 0.2237, 0.3666], ["O", 0.7533, 0.4062, 0.8561], ["O", 0.4607, 0.2313, 0.5681]]}, "run_times": ["r²SCAN and HSE06 on the channel's crystal in our DFT code (8 atoms): 8 s on 16 vCPUs (Intel Xeon).", "melt, quench and vibrations of the glass with PET-MAD, 6 runs (105 atoms): 2,243 to 2,755 s each on 4 vCPUs (AMD EPYC).", "r²SCAN relaxation of the glass in our DFT code, 6 runs (105 atoms): 144 to 437 s each on 16 vCPUs (AMD EPYC, Intel Xeon).", "levels of the glass in our DFT code, once with HSE06 and twice with dielectric-dependent PBE0, 6 runs (105 atoms): 324 to 544 s each on 16 vCPUs (AMD EPYC, Intel Xeon).", "melt and quench of the insulator on the channel with PET-MAD, 10 runs (276 atoms): 504 to 1,427 s each on 16 vCPUs (AMD EPYC, Intel Xeon).", "r²SCAN relaxation of the stack in our DFT code, 10 runs (372 atoms): 204 to 576 s each on 16 vCPUs (Intel Xeon)."]}